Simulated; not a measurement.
{"series": "On LiF(100), a reagent hands one acac to one Li atom, and leaves with one of the surface's halogen atoms", "what_changes": "the reagent", "about": "These values are gathered from the members' own records, and the series may have further members that aren't given here. A pair of members is compared in the methods that have both. The methods disagree on it if two put it in opposite orders, each by more than any stated margin, and it's otherwise too close to tell if one is within that margin. Signs are counted likewise. A percentage is null where the mean size is within the margin. Agreement between methods doesn't show that they're right.", "quantities": [{"quantity": "the largest rise on the whole way from the reactants to the products, any desorption included, in eV", "methods_and_checks": ["A model of a step in thermal atomic layer etching. Materials and reagents are varied systematically, so this pair needn't be a known or workable etch. A star marks what is bound to the surface. Each gas is the one written molecule, though some would condense or form dimers, as those of Al and Ga do strongly. Plane-wave PAW DFT on slabs in the DFT code, with no zero-point terms. A learned potential proposed the structures, r²SCAN+rVV10 converged them, and any other method is a single point on those. This sort missed our check against the temperatures at which chlorosilanes begin to exchange Cl for F on fluoride powders, which tests only an order. Over 14 cases, the path's highest point over the free reagent in r²SCAN+rVV10 put 16 of 22 like pairs (73%) in the measured order, where the mark was 75% and chance gives 50%. No other reagent or sort of surface was tested. Si(CH₃)₄, which doesn't react, lay above SiCl₄ on 5 of the 5 fluorides that have both values, where the mark was 5 of 6. No single step's measured barrier was found. RPBE has no dispersion term, so can put a state that dispersion binds, as it does a large adsorbed molecule, far too high. The methods' agreement is therefore also counted without it. A search with twice the effort and another seed led DFT to a highest saddle or a product over 0.1 eV lower in 8 of 28 repeated cases (by up to 1.19 eV), and to another sort of outcome in 3. On bare oxides alone, it found a lower one in 4 of 7. "], "members": [{"member": "Hacac", "note": "F* + Hacac → acac* + HF. acac is acetylacetonate. H goes to a bridging F that isn't bonded to that Li atom. A learned potential found a lower route with no saddle. No path was converged up to one of its minima, so a higher saddle may lie there. Other bonds have also changed by the path's end. Once the gas had left, the ligand moved to another atom. Its path's highest saddle is another motion's."}, {"member": "Sn(acac)₂", "note": "F* + Sn(acac)₂ → acac* + SnF(acac). acac is acetylacetonate. Sn goes to a bridging F that isn't bonded to that Li atom. Once the gas had left, the ligand moved to another atom. The path was followed only to where the leaving halogen is still bonded to the surface, so a saddle may follow, and the rise may be larger. No saddle was found on its path. Its own record lists a doubt.", "r²SCAN+rVV10": 1.81, "HSE06-D3(BJ)": 1.92, "rev-vdW-DF2": 1.52, "RPBE": 0.81, "ωB97M-V": 1.75}, {"member": "Zn(acac)₂", "note": "F* + Zn(acac)₂ → acac* + ZnF(acac). acac is acetylacetonate. Zn goes to a bridging F that isn't bonded to that Li atom. Once the gas had left, the ligand moved to another atom. The path was followed only to where the leaving halogen is still bonded to the surface, so a saddle may follow, and the rise may be larger. No saddle was found on its path. Its own record lists a doubt. Its path starts with one bond already parted, for which no saddle was located.", "r²SCAN+rVV10": 2.85, "HSE06-D3(BJ)": 2.92, "rev-vdW-DF2": 2.31, "RPBE": 1.62, "ωB97M-V": 2.72}], "agreement": {"margin": 0.03, "all methods but RPBE": {"on_each_member's_sign": {"agree": 2, "disagree": 0}, "on_each_pair's_order": {"agree": 1, "disagree": 0}}, "all methods": {"on_each_member's_sign": {"agree": 2, "disagree": 0}, "on_each_pair's_order": {"agree": 1, "disagree": 0}}, "HSE06-D3(BJ) against r²SCAN+rVV10": {"on_each_member's_sign": {"agree": 2, "disagree": 0}, "on_each_pair's_order": {"agree": 1, "disagree": 0}, "mean_difference": 0.09, "mean_absolute_difference_as_percent_of_the_mean_size": 3.9, "mean_absolute_difference_in_changes_between_members_as_percent_of_their_mean_size": 3.8}, "rev-vdW-DF2 against r²SCAN+rVV10": {"on_each_member's_sign": {"agree": 2, "disagree": 0}, "on_each_pair's_order": {"agree": 1, "disagree": 0}, "mean_difference": -0.415, "mean_absolute_difference_as_percent_of_the_mean_size": 17.8, "mean_absolute_difference_in_changes_between_members_as_percent_of_their_mean_size": 24.0}, "ωB97M-V against r²SCAN+rVV10": {"on_each_member's_sign": {"agree": 2, "disagree": 0}, "on_each_pair's_order": {"agree": 1, "disagree": 0}, "mean_difference": -0.095, "mean_absolute_difference_as_percent_of_the_mean_size": 4.1, "mean_absolute_difference_in_changes_between_members_as_percent_of_their_mean_size": 6.7}, "RPBE against r²SCAN+rVV10": {"on_each_member's_sign": {"agree": 2, "disagree": 0}, "on_each_pair's_order": {"agree": 1, "disagree": 0}, "mean_difference": -1.11, "mean_absolute_difference_as_percent_of_the_mean_size": 47.9, "mean_absolute_difference_in_changes_between_members_as_percent_of_their_mean_size": 22.1}}}, {"quantity": "the adsorption energy, in eV", "methods_and_checks": ["A model of a step in thermal atomic layer etching. Materials and reagents are varied systematically, so this pair needn't be a known or workable etch. A star marks what is bound to the surface. Each gas is the one written molecule, though some would condense or form dimers, as those of Al and Ga do strongly. Plane-wave PAW DFT on slabs in the DFT code, with no zero-point terms. A learned potential proposed the structures, r²SCAN+rVV10 converged them, and any other method is a single point on those. This sort missed our check against the temperatures at which chlorosilanes begin to exchange Cl for F on fluoride powders, which tests only an order. Over 14 cases, the path's highest point over the free reagent in r²SCAN+rVV10 put 16 of 22 like pairs (73%) in the measured order, where the mark was 75% and chance gives 50%. No other reagent or sort of surface was tested. Si(CH₃)₄, which doesn't react, lay above SiCl₄ on 5 of the 5 fluorides that have both values, where the mark was 5 of 6. No single step's measured barrier was found. RPBE has no dispersion term, so can put a state that dispersion binds, as it does a large adsorbed molecule, far too high. The methods' agreement is therefore also counted without it. A search with twice the effort and another seed led DFT to a highest saddle or a product over 0.1 eV lower in 8 of 28 repeated cases (by up to 1.19 eV), and to another sort of outcome in 3. On bare oxides alone, it found a lower one in 4 of 7. "], "members": [{"member": "Hacac", "note": "F* + Hacac → acac* + HF. acac is acetylacetonate. Once the gas had left, the ligand moved to another atom. Its own record lists a doubt.", "r²SCAN+rVV10": -0.67, "HSE06-D3(BJ)": -0.79, "rev-vdW-DF2": -0.5, "RPBE": 0.27, "ωB97M-V": -0.65}, {"member": "Sn(acac)₂", "note": "F* + Sn(acac)₂ → acac* + SnF(acac). acac is acetylacetonate. Once the gas had left, the ligand moved to another atom. Its own record lists a doubt.", "r²SCAN+rVV10": -1.0, "HSE06-D3(BJ)": -1.34, "rev-vdW-DF2": -0.73, "RPBE": 0.75, "ωB97M-V": -0.95}, {"member": "Zn(acac)₂", "note": "F* + Zn(acac)₂ → acac* + ZnF(acac). acac is acetylacetonate. The gas is bound as an adduct, by its Zn to the surface's F. Once the gas had left, the ligand moved to another atom. Its own record lists a doubt. Its path starts with one bond already parted, for which no saddle was located.", "r²SCAN+rVV10": -1.26, "HSE06-D3(BJ)": -1.57, "rev-vdW-DF2": -0.86, "RPBE": 0.88, "ωB97M-V": -1.2}], "agreement": {"margin": 0.03, "all methods but RPBE": {"on_each_member's_sign": {"agree": 3, "disagree": 0}, "on_each_pair's_order": {"agree": 3, "disagree": 0}}, "all methods": {"on_each_member's_sign": {"agree": 0, "disagree": 3}, "on_each_pair's_order": {"agree": 0, "disagree": 3}}, "HSE06-D3(BJ) against r²SCAN+rVV10": {"on_each_member's_sign": {"agree": 3, "disagree": 0}, "on_each_pair's_order": {"agree": 3, "disagree": 0}, "mean_difference": -0.257, "mean_absolute_difference_as_percent_of_the_mean_size": 26.3, "mean_absolute_difference_in_changes_between_members_as_percent_of_their_mean_size": 37.3}, "rev-vdW-DF2 against r²SCAN+rVV10": {"on_each_member's_sign": {"agree": 3, "disagree": 0}, "on_each_pair's_order": {"agree": 3, "disagree": 0}, "mean_difference": 0.28, "mean_absolute_difference_as_percent_of_the_mean_size": 28.7, "mean_absolute_difference_in_changes_between_members_as_percent_of_their_mean_size": 39.0}, "ωB97M-V against r²SCAN+rVV10": {"on_each_member's_sign": {"agree": 3, "disagree": 0}, "on_each_pair's_order": {"agree": 3, "disagree": 0}, "mean_difference": 0.0433, "mean_absolute_difference_as_percent_of_the_mean_size": 4.4, "mean_absolute_difference_in_changes_between_members_as_percent_of_their_mean_size": 6.8}, "RPBE against r²SCAN+rVV10": {"on_each_member's_sign": {"agree": 0, "disagree": 3}, "on_each_pair's_order": {"agree": 0, "disagree": 3}, "mean_difference": 1.61, "mean_absolute_difference_as_percent_of_the_mean_size": 164.8, "mean_absolute_difference_in_changes_between_members_as_percent_of_their_mean_size": 203.4}}}, {"quantity": "the reaction energy, in eV", "methods_and_checks": ["A model of a step in thermal atomic layer etching. Materials and reagents are varied systematically, so this pair needn't be a known or workable etch. A star marks what is bound to the surface. Each gas is the one written molecule, though some would condense or form dimers, as those of Al and Ga do strongly. Plane-wave PAW DFT on slabs in the DFT code, with no zero-point terms. A learned potential proposed the structures, r²SCAN+rVV10 converged them, and any other method is a single point on those. This sort missed our check against the temperatures at which chlorosilanes begin to exchange Cl for F on fluoride powders, which tests only an order. Over 14 cases, the path's highest point over the free reagent in r²SCAN+rVV10 put 16 of 22 like pairs (73%) in the measured order, where the mark was 75% and chance gives 50%. No other reagent or sort of surface was tested. Si(CH₃)₄, which doesn't react, lay above SiCl₄ on 5 of the 5 fluorides that have both values, where the mark was 5 of 6. No single step's measured barrier was found. RPBE has no dispersion term, so can put a state that dispersion binds, as it does a large adsorbed molecule, far too high. The methods' agreement is therefore also counted without it. A search with twice the effort and another seed led DFT to a highest saddle or a product over 0.1 eV lower in 8 of 28 repeated cases (by up to 1.19 eV), and to another sort of outcome in 3. On bare oxides alone, it found a lower one in 4 of 7. "], "members": [{"member": "Hacac", "note": "F* + Hacac → acac* + HF. acac is acetylacetonate. Once the gas had left, the ligand moved to another atom. Its own record lists a doubt.", "r²SCAN+rVV10": 1.04, "HSE06-D3(BJ)": 0.81, "rev-vdW-DF2": 1.06, "RPBE": 1.39, "ωB97M-V": 0.95}, {"member": "Sn(acac)₂", "note": "F* + Sn(acac)₂ → acac* + SnF(acac). acac is acetylacetonate. Once the gas had left, the ligand moved to another atom. Its own record lists a doubt.", "r²SCAN+rVV10": 0.81, "HSE06-D3(BJ)": 0.58, "rev-vdW-DF2": 0.79, "RPBE": 0.81, "ωB97M-V": 0.79}, {"member": "Zn(acac)₂", "note": "F* + Zn(acac)₂ → acac* + ZnF(acac). acac is acetylacetonate. Once the gas had left, the ligand moved to another atom. Its own record lists a doubt.", "r²SCAN+rVV10": 1.59, "HSE06-D3(BJ)": 1.35, "rev-vdW-DF2": 1.45, "RPBE": 1.62, "ωB97M-V": 1.52}], "agreement": {"margin": 0.03, "all methods but RPBE": {"on_each_member's_sign": {"agree": 3, "disagree": 0}, "on_each_pair's_order": {"agree": 3, "disagree": 0}}, "all methods": {"on_each_member's_sign": {"agree": 3, "disagree": 0}, "on_each_pair's_order": {"agree": 3, "disagree": 0}}, "HSE06-D3(BJ) against r²SCAN+rVV10": {"on_each_member's_sign": {"agree": 3, "disagree": 0}, "on_each_pair's_order": {"agree": 3, "disagree": 0}, "mean_difference": -0.233, "mean_absolute_difference_as_percent_of_the_mean_size": 20.3, "mean_absolute_difference_in_changes_between_members_as_percent_of_their_mean_size": 1.3}, "rev-vdW-DF2 against r²SCAN+rVV10": {"on_each_member's_sign": {"agree": 3, "disagree": 0}, "on_each_pair's_order": {"agree": 3, "disagree": 0}, "mean_difference": -0.0467, "mean_absolute_difference_as_percent_of_the_mean_size": 5.2, "mean_absolute_difference_in_changes_between_members_as_percent_of_their_mean_size": 20.5}, "ωB97M-V against r²SCAN+rVV10": {"on_each_member's_sign": {"agree": 3, "disagree": 0}, "on_each_pair's_order": {"agree": 3, "disagree": 0}, "mean_difference": -0.06, "mean_absolute_difference_as_percent_of_the_mean_size": 5.2, "mean_absolute_difference_in_changes_between_members_as_percent_of_their_mean_size": 9.0}, "RPBE against r²SCAN+rVV10": {"on_each_member's_sign": {"agree": 3, "disagree": 0}, "on_each_pair's_order": {"agree": 3, "disagree": 0}, "mean_difference": 0.127, "mean_absolute_difference_as_percent_of_the_mean_size": 11.0, "mean_absolute_difference_in_changes_between_members_as_percent_of_their_mean_size": 44.9}}}]}